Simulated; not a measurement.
{"title": "Diffusion of Pd through IrSi, by Ir vacancies", "series": ["Guests in IrSi, on the Ir site", "Pd in silicides, on a metal's site"], "method": "Plane-wave PAW DFT in our DFT code, in a neutral periodic cell of the ideal crystal, of fixed size, at 0 K, with no zero-point energy or spin–orbit coupling. The learned potential PET-OMat-S 1.0 proposed starting structures, and gives none of the values. r²SCAN relaxed them with quicker settings: a 2×2×2 k-mesh, a smearing of 0.2 eV, coarser grids, larger cores for a host's late metals, and plane waves that fade out around 390 eV. r²SCAN's energies are single points at those structures, on a 6×6×5 mesh (interpolated from a coarser one) with that cutoff at 570 eV and a search for lower electronic and magnetic states, and are extrapolated from a smearing of 0.1 eV to none. PBEsol, RPBE and optB86b-vdW gave single points on the coarse mesh, with spin only where r²SCAN has moments and with those structures stretched to each one's own lattice, and take r²SCAN's correction for the mesh.", "search": "The potential found 13 forms and tried 63 paths between them. r²SCAN then made 17 relaxations, screened the saddles that could matter by single points, and made 21 climbing-image elastic bands, from bent starts. No saddle's vibrations were calculated. The search allows one vacancy, within 5.1 Å of the guest, and at most one host atom on a wrong site, so it leaves out clusters of vacancies. This is diffusion through the perfect lattice, while in a real film grain boundaries are often much faster.", "definitions": "The migration barrier is the highest saddle of the lowest path found on which the guest can travel without end, over the defect's lowest form. The pair has to travel as a whole, so the vacancy must also get round the guest, or leave it and come back. A binding energy is positive where the two attract. The activation energies are the highest saddle over the lone guest on its site, with and without the cost of making the vacancy, and hold at low temperature while few guests are paired. But where a vacancy costs less than the binding energy, most guests on these sites are paired in equilibrium, so the one with equilibrium vacancies counts from the pair, and equals the migration barrier. Clusters aren't allowed for. A guest that prefers another sort of site has to pay that difference too. A removed host atom goes to a reservoir at either of two limits. Each is where the host meets that pure element (face-centred cubic Ir; diamond-cubic Si) or, if that comes first, where the other element's vacancies cost nothing. Each method has its own limits, which are named as in r²SCAN. These are outer bounds, which ignore antisites, the host's other compounds and any that the guest would form. A relaxation volume is by how much the defect would swell the crystal at a fixed shape (which the bulk modulus also assumes), and directions are on the conventional cell's three axes.", "known_errors": "Against measurements, the main method's activation energies with equilibrium vacancies, taken at a pure element's chemical potential or midway between the two and not at these records' narrower limits, were 51% off on average (2.25 eV, and at worst 101% too high, for Mo in MoSi₂) for 10 cases in TiC, ZrC, NbC, NiAl, MoSi₂, TiSi₂, CoSi₂ and TiN, and 9 were too high. That misses our mark for the values. The other functionals erred alike. The cell's size and the search's limits explain a part. The rest, which wasn't tested, is probably that real samples are off stoichiometry, and diffuse by clusters of defects or along boundaries. So diffusion in a real film may be many decades faster. The barrier wasn't checked apart from the other terms. In tests, a final mesh 1.6 times as dense moved 9 barriers by 0.01 eV on average (0.4% of their size, and 0.03 eV at most), and 21 vacancies' formation energies by 0.03 eV on average (1.4% of their size, and 0.13 eV at most). Cells of twice the size moved 14 barriers by 0.09 eV on average (3.0% of their size, and 0.39 eV at most), and 12 vacancies' formation energies by 0.07 eV on average (2.3% of their size, and 0.29 eV at most). VASP in our DFT code's place moved 7 barriers by 0.01 eV on average (0.3% of their size, and 0.02 eV at most), and 4 vacancies' formation energies by 0.01 eV on average (0.3% of their size, and 0.02 eV at most). The search can miss a lower path or form. Of 53 routes that a test searched again, twice as hard and with other potentials, 4 ended with a saddle or a resting form over 0.1 eV lower, and 2 with one that much higher, by up to 23% of the barrier. Binding energies are less sure in proportion. The denser mesh moved 7 of them by 0.03 eV on average (9% of their size, and 0.06 eV at most), and the larger cells moved 10 by 0.04 eV (10%, and 0.14 eV at most).", "doubts": ["Some of these results are doubtful; see the notes after them."], "host": {"name": "IrSi", "structure": "MnP type", "space_group": "Pnma (62)", "r²SCAN lattice constants, Å": [5.54, 3.259, 6.265], "r²SCAN bulk modulus, GPa": 242, "supercell": "96 sites, at least 11.61 Å from their images", "formation energy, eV per atom": {"r²SCAN": -0.73, "PBEsol": -0.73, "RPBE": -0.66, "optB86b-vdW": -0.65}, "r²SCAN mean Bader charges, e": {"Ir": -1.32, "Si": 1.32}, "r²SCAN chemical potentials, in eV from the pure elements'": {"Ir-rich": {"Ir": 0.0, "Si": -1.46}, "Si-rich": {"Ir": -1.46, "Si": 0.0}}}, "values": {"migration barrier, eV": {"r²SCAN": 3.13, "PBEsol": 3.08, "RPBE": 2.77, "optB86b-vdW": 2.9}, "vacancy's formation energy, eV": {"against pure Ir": {"r²SCAN": 1.83, "PBEsol": 1.8, "RPBE": 1.65, "optB86b-vdW": 1.65}, "Ir-rich": {"r²SCAN": 1.83, "PBEsol": 1.8, "RPBE": 1.65, "optB86b-vdW": 1.65}, "Si-rich": {"r²SCAN": 0.37, "PBEsol": 0.34, "RPBE": 0.32, "optB86b-vdW": 0.36}}, "activation energy with equilibrium vacancies, eV": {"Ir-rich": {"r²SCAN": 4.93, "PBEsol": 4.85, "RPBE": 4.39, "optB86b-vdW": 4.54}, "Si-rich": {"r²SCAN": 3.47, "PBEsol": 3.4, "RPBE": 3.07, "optB86b-vdW": 3.24}}, "binding energy of the lowest pair, eV": {"r²SCAN": 0.03, "PBEsol": 0.03, "RPBE": 0.02, "optB86b-vdW": 0.02}, "activation energy at a fixed concentration of vacancies, eV": {"r²SCAN": 3.1, "PBEsol": 3.05, "RPBE": 2.75, "optB86b-vdW": 2.88}, "r²SCAN binding energy of a pair 4.48 Å apart, partly with the quicker settings, eV": 0.0, "the path's highest hop that moves the guest": {"in which": "the guest moves 3.9 Å", "its top over the lowest pair, eV": {"r²SCAN": 2.99, "PBEsol": 3.08, "RPBE": 2.75, "optB86b-vdW": 2.9}}, "directions": "That barrier is for travel along [0 1 0] or any equivalent. A vacancy that goes further than 5.1 Å from the guest wasn't tried, and might open more directions at that barrier.", "migration barrier within the (1 0 0) plane or any equivalent (an upper bound), eV": {"r²SCAN": 3.31, "PBEsol": 3.37, "RPBE": 2.96, "optB86b-vdW": 2.96}, "migration barrier in all three dimensions (an upper bound), eV": {"r²SCAN": 3.32, "PBEsol": 3.36, "RPBE": 2.96, "optB86b-vdW": 3.0}, "agreement": "r²SCAN, PBEsol, RPBE and optB86b-vdW put the migration barrier from 2.77 to 3.13 eV, a spread of 12% of r²SCAN's value."}, "rates": {"about": "Each is log₁₀ of a rate in s⁻¹, as ν exp(−E/kT) with that functional's energy. ν is 3.3 THz, the frequency in a sine-shaped well of the limiting hop's r²SCAN height, length and mass. That leaves out the entropy and the number of equivalent hops, which can add two or more decades, and an error of 0.1 eV is 0.75 decades at 400 °C.", "one pair's passages over the highest saddle": {"100 °C": {"r²SCAN": -29.7, "PBEsol": -29.1, "RPBE": -24.8, "optB86b-vdW": -26.7}, "400 °C": {"r²SCAN": -10.9, "PBEsol": -10.6, "RPBE": -8.2, "optB86b-vdW": -9.2}, "800 °C": {"r²SCAN": -2.2, "PBEsol": -2.0, "RPBE": -0.5, "optB86b-vdW": -1.1}}}, "the lowest form, in r²SCAN": {"form": "The guest is on a site of Ir, 0.04 Å from its centre. Empty site: Ir (4.3 Å from the guest).", "guest's nearest atoms' distances, Å": {"Si": [2.43, 2.47, 2.47, 2.52, 2.58, 2.59], "Ir": [2.8, 2.8, 2.96, 3.04]}, "guest's Bader charge, e": -0.55, "guest's Bader volume, Å³": 16.1, "guest's moment, μB": 0.0, "relaxation volume, Å³": -3.1, "atoms around the guest (x y z from it, Å)": "Si -1.00 -1.66 1.47; Si -1.79 -0.04 -1.70; Si -1.10 1.71 1.41; Si 1.02 0.03 2.31; Si 1.80 1.64 -0.85; Si 1.78 -1.67 -0.85; Ir -2.73 0.00 0.60; Ir 2.74 -0.01 0.59; Ir 0.03 1.57 -2.52; Ir 0.00 -1.70 -2.52; Ir 0.01 -3.31 0.05; Ir -0.07 3.32 0.03"}, "the highest saddle, in r²SCAN": {"on a hop in which": "an atom of Ir moves 2.64 Å", "guest's nearest atoms' distances, Å": {"Si": [2.45, 2.46, 2.48, 2.49, 2.5, 2.61], "Ir": [2.77, 2.84, 2.98, 3.0]}, "guest's Bader charge, e": -0.58, "guest's Bader volume, Å³": 16.1, "guest's moment, μB": 0.0, "relaxation volume, Å³": -1.7, "atoms around the guest (x y z from it, Å)": "Si -1.10 1.65 1.45; Si -0.82 -1.84 1.42; Si -1.82 -0.05 -1.69; Si 1.07 0.12 2.25; Si 1.77 -1.51 -0.91; Si 1.78 1.68 -0.92; Ir -2.70 -0.15 0.59; Ir 2.78 0.10 0.58; Ir 0.00 -1.54 -2.55; Ir -0.02 1.61 -2.53; Ir -0.01 3.22 0.04; Ir 1.41 -3.11 0.74"}, "path": {"about": "Energies here are r²SCAN's with the quicker settings, over form A, which is the lowest with the final ones. These hops can be repeated without end, and each round advances the guest by 1.63 Å along [0 1 0] on average.", "forms": {"A": {"energy, eV": 0.0, "form": "The guest is on a site of Ir, 0.04 Å from its centre. Empty site: Ir (4.3 Å from the guest)."}, "B": {"energy, eV": 0.27, "form": "The guest is on a site of Ir, 0.06 Å from its centre. Empty site: Ir (3.2 Å from the guest)."}, "C": {"energy, eV": 0.02, "form": "The guest is on a site of Ir, 0.05 Å from its centre. Empty site: Ir (4.4 Å from the guest)."}, "D": {"energy, eV": 0.03, "form": "The guest is on a site of Ir, 0.04 Å from its centre. Empty site: Ir (4.5 Å from the guest)."}, "E": {"energy, eV": 0.13, "form": "The guest is on a site of Ir, 0.07 Å from its centre. Empty site: Ir (4.0 Å from the guest)."}}, "hops": [{"from": "A", "to": "B", "in which": "an atom of Ir moves 2.64 Å", "top, eV": 3.03}, {"from": "B", "to": "B", "in which": "the guest moves 3.16 Å", "top, eV": 2.85}, {"from": "B", "to": "C", "in which": "an atom of Ir moves 2.64 Å", "top, eV": 3.1}, {"from": "C", "to": "D", "in which": "an atom of Ir moves 2.91 Å", "top, eV": 3.04}, {"from": "D", "to": "E", "in which": "an atom of Ir moves 2.63 Å", "top, eV": 2.99}, {"from": "E", "to": "E", "in which": "the guest moves 3.9 Å", "top, eV": 2.95}, {"from": "E", "to": "D", "in which": "an atom of Ir moves 2.63 Å", "top, eV": 2.99}, {"from": "D", "to": "C", "in which": "an atom of Ir moves 2.91 Å", "top, eV": 3.04}, {"from": "C", "to": "B", "in which": "an atom of Ir moves 2.64 Å", "top, eV": 3.1}, {"from": "B", "to": "A", "in which": "an atom of Ir moves 2.64 Å", "top, eV": 3.03}]}, "notes_on_the_results": {"doubts": ["A host atom's hop limits the path, and atoms can take wrong sites well under its top. Cycles with two host atoms on wrong sites weren't tried, so the barrier is an upper bound."]}, "run_times": ["r²SCAN relaxation of the perfect supercell, in our DFT code (96 atoms): 40 s on 16 vCPUs (AMD EPYC).", "r²SCAN single points at the full cutoff, on the fine mesh with a search for lower electronic states, and on the coarse mesh, in our DFT code, 15 runs (95 to 96 atoms): 29 to 44 s each on one H100.", "single points in PBEsol, RPBE, optB86b-vdW, in our DFT code, 4 runs (95 to 96 atoms): 10 to 72 s each on one H100.", "relaxations of a reference crystal or molecule in each functional, in our DFT code, 8 runs (1 to 8 atoms): 6 to 105 s each on 8 vCPUs (AMD EPYC, Intel Xeon 6975P-C).", "a search for forms and paths with the learned potential PET-OMat-S 1.0, which only proposes structures (95 atoms): 531 s on 8 vCPUs (Intel Xeon).", "a stretch of the search for the lowest path, which is many r²SCAN relaxations and elastic bands, in our DFT code (95 atoms): 395 s on one H100.", "a search for single sites' forms with the learned potential PET-OMat-S 1.0, which only proposes structures, 2 runs (95 to 96 atoms): 55 to 237 s each on 4 vCPUs (AMD EPYC, Intel Xeon).", "r²SCAN relaxations of one site, in our DFT code, 2 runs (95 to 96 atoms): 51 to 61 s each on 8 vCPUs (AMD EPYC, AMD EPYC 9755)."]}